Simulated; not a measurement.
{"formula": "LaCoNiAs2", "space_group": "I-4m2", "property": "band gap", "method": {"name": "HSE06, without phonons or spin–orbit coupling", "program": "dft", "known_error": "In our tests HSE06 closed several narrow gaps, of up to 0.3 eV, and an optical one of 0.75 eV. A zero can also be false where the real crystal has a lower symmetry."}, "notes": ["The run keeps the crystal's symmetry, so it could miss a gap that needs orbitals or charges to order.", "The remaining notes are on the crystal's structure and ground state.", "r²SCAN puts the magnetic metals Cr, Fe and Co too low in energy beside many of their compounds, so one that has been made can seem unstable, most of all where that element is among its competing phases.", "r²SCAN can give a metal moments that are too large, or that the real one lacks, and can choose the wrong order."], "structure": {"cell": {"a": 4.005, "c": 11.006}, "sites": [["La", "2a", 0, 0, 0], ["Co", "2c", 0, 0.5, 0.25], ["Ni", "2d", 0, 0.5, 0.75], ["As", "4e", 0, 0, 0.3618]], "relaxed_in": "r²SCAN", "starting_structure": "a calculated one from the Alexandria database"}, "values": {"band_gap_eV": 0.0}, "ground_state": {"method": "r²SCAN", "program": "dft", "energy_above_hull_meV_per_atom": 43, "band_gap_eV": 0.0, "magnetic_order": "antiferromagnetic"}, "run_times": {"this_property": ["HSE06 single point with band energies (10 atoms, 147 k-points, bands at 7 k-points, spin-polarised): 43 s on 16 vCPUs (AMD EPYC).", "HSE06 single point (10 atoms, 147 k-points, spin-polarised): 26 s on 16 vCPUs (AMD EPYC).", "Together these used 18 vCPU-minutes."]}}